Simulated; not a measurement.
{"formula": "ScZrCu4Al2", "space_group": "P4/mmm", "property": "relaxed structure and formation energy", "method": {"name": "r²SCAN", "program": "dft", "known_error": "On alloys and other crystals with few anions or none in our tests, it missed measured formation enthalpies by 0.05 eV per atom and volumes by 1.5% on average. Its competing phases and elements may have used one too. Put on one zero, their energies agreed within 0.13 meV per atom in nine of ten, but about one magnetic run in fifty ended in another state."}, "notes": ["A learned potential took the relaxation's first steps, and DFT finished it. No distortion of lower symmetry was looked for, except any that an order of spins or orbitals brings, so the crystal may be unstable against one.", "The hull is built from a list of measured and predicted phases of these elements, in the same method. Most of those were relaxed by a learned potential and then loosely by DFT, which in a few left the potential's cell as it was.", "In our tests the cohesive energies of 22 transition metals missed by 0.4 eV per atom on average, and a compound carries its elements' errors in proportion.", "The states at the Fermi level are averaged over about 0.1 eV.", "A label such as Al1 counts that element's sites, in the structure's order.", "The formation energy is relative to hcp Sc (ferromagnetic in r²SCAN, unlike the real metal; the moments lower that metal by about 40 meV per Sc atom), ω-Zr (lower in r²SCAN than its usual form), fcc Cu and fcc Al.", "Our list of phases has no other structure of this formula, so none was compared."], "values": {"formation_energy_eV_per_atom": -0.429, "energy_above_hull_meV_per_atom": 0, "cohesive_energy_eV_per_atom": 4.49, "band_gap_eV": 0.0, "states_at_fermi_level_per_eV_per_atom": 0.23, "unenhanced_sommerfeld_coefficient_mJ_per_K2_per_mol_of_atoms": 0.53, "density_g_per_cm3": 6.26, "volume_Å3_per_atom": 14.74, "magnetic_order": "none", "dimensions_of_bonding": 3, "is_polar": false, "nearest_neighbours_Å": {"Cu–Al": 2.66, "Sc–Cu": 2.66, "Zr–Cu": 2.69}, "neighbours": {"Sc": "8 Cu at 2.66 Å and 6 Al (4 at 3.08 and 2 at 3.10 Å)", "Zr": "8 Cu at 2.69 Å and 6 Al (4 at 3.08 and 2 at 3.10 Å)", "Cu": "2 Sc at 2.66 Å, 4 Al (2 at 2.66 and 2 at 2.69 Å), 2 Zr at 2.69 Å and 6 Cu (1 at 3.04, 4 at 3.08 and 1 at 3.15 Å)", "Al1": "8 Cu at 2.69 Å, 4 Zr at 3.08 Å and 2 Sc at 3.10 Å", "Al2": "8 Cu at 2.66 Å, 4 Sc at 3.08 Å and 2 Zr at 3.10 Å"}, "lowest_mixture_of_other_formulas": [{"formula": "ScCu2Al", "space_group": "Fm-3m", "share_of_atoms": 0.45, "formation_energy_eV_per_atom": -0.435, "structure_is_from": "the Materials Project"}, {"formula": "Zr6Cu16Al7", "space_group": "Fm-3m", "share_of_atoms": 0.362, "formation_energy_eV_per_atom": -0.39, "structure_is_from": "the Materials Project"}, {"formula": "ZrCuAl", "space_group": "P-62m", "share_of_atoms": 0.15, "formation_energy_eV_per_atom": -0.475, "structure_is_from": "Alexandria"}, {"formula": "ScCu2", "space_group": "I4/mmm", "share_of_atoms": 0.037, "formation_energy_eV_per_atom": -0.245, "structure_is_from": "the Materials Project"}], "energy_above_that_mixture_meV_per_atom": -11}, "structure": {"cell": {"a": 4.362, "c": 6.197}, "sites": [["Sc", "1a", 0, 0, 0], ["Zr", "1d", 0.5, 0.5, 0.5], ["Cu", "4i", 0, 0.5, 0.2455], ["Al", "1b", 0, 0, 0.5], ["Al", "1c", 0.5, 0.5, 0]], "relaxed_in": "r²SCAN", "before_relaxation": {"source": "a calculated one from the Open Quantum Materials Database", "space_group": "P4/mmm", "cell": {"a": 4.371, "c": 6.236}, "sites": [["Sc", "1a", 0, 0, 0], ["Zr", "1d", 0.5, 0.5, 0.5], ["Cu", "4i", 0, 0.5, 0.2439], ["Al", "1b", 0, 0, 0.5], ["Al", "1c", 0.5, 0.5, 0]]}}, "notes_on_the_results": {"notes": ["The relaxed crystal is itself among the listed phases, one from OQMD.", "No lower state came from starting with parallel or opposed spins."]}, "run_times": {"relaxation_and_ground_state": ["The learned potential PET-MAD, first guess at the structure, which DFT may not use (8 atoms): 9 s on 4 vCPUs (Intel Xeon).", "r²SCAN single point, 9 runs: from 8 s (8 atoms, 256 k-points, light settings) to 21 s (16 atoms, 128 k-points, spin-polarised, light settings) on 4 vCPUs (AMD EPYC), summing to 2.0 min.", "r²SCAN single point (16 atoms, 128 k-points, spin-polarised, light settings): 10 s on 16 vCPUs (AMD EPYC).", "r²SCAN relaxation (8 atoms, 288 k-points, 5 steps): 11 s on 4 vCPUs (AMD EPYC).", "r²SCAN relaxation (8 atoms, 720 k-points, 4 steps): 10 s on 16 vCPUs (AMD EPYC).", "r²SCAN single point with band energies (8 atoms, 392 k-points, bands at 186 k-points): 18 s on 4 vCPUs (AMD EPYC).", "Together these used 16 vCPU-minutes."]}}